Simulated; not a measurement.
{"formula": "C16H9MnO6", "space_group": "P-1", "property": "magnetic ground state among collinear orders", "method": {"name": "r²SCAN+rVV10", "program": "dft", "known_error": "On insulators without a U in our tests, it told rightly whether a magnet has a net moment or is an antiferromagnet in 124 of 135, missed measured ordered moments by 0.4 μB on average, and gave an order to 9 of 22 that really have none. Its competing phases and elements may have used any of our builds. Put on one zero, their energies agreed within 0.13 meV per atom in nine of ten, but about one magnetic run in fifty ended in another state."}, "notes": ["In a crystal of molecules, the gap in r²SCAN+rVV10 was typically 35 to 45% narrower than by G₀W₀ in our tests."], "values": {"magnetic_order": "none", "kind_of_order_is_decided_in_this_method": true, "net_moment_μB_per_formula_unit": 0.0}, "structure": {"cell": {"a": 6.282, "b": 6.741, "c": 17.87, "alpha": 88.43, "beta": 97.85, "gamma": 115.27}, "sites": [["Mn", "2i", 0.03, 0.3174, 0.1393], ["H", "2i", 0.0054, 0.8261, 0.3318], ["H", "2i", 0.0976, 0.3956, 0.4877], ["H", "2i", 0.1706, 0.1584, 0.8554], ["H", "2i", 0.1993, 0.1387, 0.5783], ["H", "2i", 0.326, 0.9427, 0.7682], ["H", "2i", 0.3039, 0.0639, 0.1546], ["H", "2i", 0.3201, 0.1638, 0.3995], ["H", "2i", 0.4455, 0.4128, 0.2467], ["H", "2i", 0.4905, 0.5253, 0.3581], ["C", "2i", 0.0218, 0.4587, 0.3008], ["C", "2i", 0.02, 0.251, 0.0432], ["C", "2i", 0.0619, 1.0116, 0.8211], ["C", "2i", 0.0561, 0.292, 0.2586], ["C", "2i", 0.1442, 0.8987, 0.7759], ["C", "2i", 0.1809, 0.8369, 0.3514], ["C", "2i", 0.1904, 0.1069, 0.1843], ["C", "2i", 0.2133, 0.6129, 0.8826], ["C", "2i", 0.2267, 0.6558, 0.3381], ["C", "2i", 0.233, 0.7596, 0.5499], ["C", "2i", 0.2448, 0.5874, 0.1279], ["C", "2i", 0.2639, 0.2927, 0.2329], ["C", "2i", 0.3558, 0.0247, 0.3883], ["C", "2i", 0.3719, 0.1452, 0.5997], ["C", "2i", 0.4181, 0.9645, 0.588], ["C", "2i", 0.4515, 0.6653, 0.3637], ["O", "2i", 0.017, 0.7489, 0.5396], ["O", "2i", 0.0171, 0.2135, 0.9805], ["O", "2i", 0.1816, 0.5643, 0.6959], ["O", "2i", 0.2817, 0.6121, 0.53], ["O", "2i", 0.3718, 0.568, 0.8952], ["O", "2i", 0.3905, 0.7616, 0.122]], "relaxed_in": "r²SCAN+rVV10", "starting_structure": "a measured one from the Crystallography Open Database"}, "ground_state": {"method": "r²SCAN+rVV10", "program": "dft", "energy_above_hull_meV_per_atom": 278}, "notes_on_the_results": {"notes": ["Its volume ends 8% smaller than in the measured structure from which it began. The calculation leaves out thermal and zero-point expansion.", "No moments survive from a start with parallel spins."]}}